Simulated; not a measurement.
{"film": "amorphous In–Ga–Sn oxide (In:Ga:Sn = 4:1:1)", "defect": "one H in an oxygen vacancy", "series": "Single H atoms in oxygen vacancies in amorphous In–Ga–Sn oxide (In:Ga:Sn = 4:1:1), from site to site", "method": "Plane-wave PAW DFT in our DFT code, at the one k-point (¼, ¼, ¼) and at the film's own fixed lattice. r²SCAN found the structures, with the middle of a smooth cutoff at 330 eV in the searches and then at 540 eV. HSE06, DD-PBE0 and HISS are single points at those structures, at 510 eV. DD-PBE0 has 1/ε∞ = 0.254 of exact exchange, by the film's calculated ε∞, and HISS is a double range-separated hybrid. An even number of electrons was relaxed without spin, and then tested for a lower magnetic state in r²SCAN, but in the hybrids only at saddles with a narrow gap. \"HSE06, relaxed\" is no single point, but has each structure converged again in HSE06. At each charge DFT relaxed starting structures about the site, and for a full shell that stayed there a learned potential proposed more. The lowest form at the site was taken, which needn't be the lowest in the cell. Where hops were searched, it then settled, step by step, into any lower minimum that it reaches with its electrons kept, either over less than 0.2 eV or, if that minimum is no hop away, by a way no higher than its lowest hop. Values are for the settled form unless they say otherwise. Only forms with the H on metal were searched, and a hydroxyl beside trapped electrons may lie lower, as one did by 1.1 eV in r²SCAN in a cell of amorphous SnO₂. Further electrons count as the defect's if a metal within 4.2 Å of the H has a good share of them, so their trap may be a new bond beside it. Some starts at −1 moved metals, an O or the H by 1 to 3 Å to make room for one, and how fast such a form arises is unknown. The learned potential followed up only the first round of those starts, and only where that gave a new or lower form. A formation energy has the Fermi level at the conduction edge, counts O from ½O₂ and H from ½H₂ at rest, and has Kumagai and Oba's correction for a charge's images. A level (q/q′) is the Fermi level at which those charges tie. Levels are counted from the same method's conduction edge in the perfect cell, with its atoms at rest, so a negative one is in the gap and a positive one in the band. That edge is at Γ, from a 2×2×2 mesh. Electrons that spread over more than a quarter of the atoms are the band's, and give no value. Atoms' shares and charges, lengths and harmonic wavenumbers are r²SCAN's. A free energy adds the ideal gas and three modes for each atom that comes or goes, and no other change in the film's vibrations or edges. To see whether the glass itself had relaxed, each full shell's form was undone, with any missing O put back in the best of up to 25 holes. A form one hop away wasn't, and may include such a gain. It's the end of one of the lowest few hops, and others may end lower. A metal counts as bonded to O and to H within 2.65 and 2.45 Å for In, 2.35 and 2.2 Å for Ga and 2.6 and 2.35 Å for Sn. A bond to O is broken or made if it passes that by 0.15 Å on both sides. Coordinates are in Å from the O, the vacant site, the H or the middle of two H.", "film's_making": "The film is modelled by 6 cubic and periodic cells of 155 atoms, with no surface and no hydrogen of their own. They're fully oxidised (In at +3, Ga at +3, Sn at +4), so no cation dopes them, and they have no carriers. A learned potential cooled each from a melt, at 30 K/ps from 1,900 to 700 K, at no pressure. Its cations began mixed at random, and cells so small can't show whether they would separate. r²SCAN relaxed the cells to zero pressure, though a cube keeps a shear stress, mostly of 1 to 2 GPa, and aged them: it put a vacancy (neutral, and +2) or a proton at each O, or a hydride beside each metal atom, relaxed, undid that and relaxed again, and kept forms that were over 0.04 eV lower with no O–O or metal–metal bond. A wider search can still find lower ones. A sputtered or ALD film isn't made so, and its structure may differ.", "known_errors": "A random sample of defects was repeated, across some tens of amorphous oxides of In or Sn with various other cations. At the same structures, 34 r²SCAN levels differed in VASP by 0.03 eV, and 70 formation energies by 0.05 (root mean squares; 2 and 4% of the gap). From each method's conduction edge, 136 levels lay on average 0.53 eV higher in r²SCAN than in the RPA with G₀W₀'s edge, and 0.38 higher in HSE06 (20 and 14% of G₀W₀'s gap). DD-PBE0's and HISS's differed from the RPA's by 2 and 4% of it (root mean squares), though their gaps are 19 and 23% wider. None of those was a one-electron level, or that of a hydroxyl's own search. The following tests are of the same methods in amorphous In–Ga–Zn oxides, and not in this film. At 34 sites r²SCAN's search was repeated with twice the effort and another seed. Of their 60 forms, 49 kept their energy within 0.05 eV. Seven came out lower, by up to 0.4 eV (about 30% of r²SCAN's gap), and four higher, by up to 0.75. Forms in five compositions were relaxed again in cells eight times as large, in r²SCAN at the lower cutoff and with no new search. Some bare vacancies then gave their electrons to the band, and fell by 0.4 to 1.5 eV (30% of r²SCAN's gap or more), so the small cell can hold forms that a film wouldn't. They were all three neutral ones whose filled level lay within 0.3 eV of the conduction edge, three of 13 from there to 0.7, and seven of nine at +1 within 0.6, but none of 13 deeper forms. With electrons kept at the defect, 39 levels moved by 0.05 eV (root mean square; 4% of that gap), and 81 formation energies by 0.06, but 20 others, in which more than five atoms move over 0.5 Å, by 0.18 (15%). Those tests were made before starts that rearrange the film were added at −1. With about twice the starts, that form's energy then stayed within 0.05 eV at 11 of 16 sites, fell at two, by up to 0.7 eV (about half of r²SCAN's gap), and rose at three, by up to 0.5. In cells eight times as large, 20 forms with two electrons trapped beside one H were relaxed again too. Five of the nine whose filled level lay over r²SCAN's conduction edge or within 0.3 eV of it gave them to the band, but none of 11 deeper ones. With their electrons kept, their levels moved by 0.05 eV (root mean square; 3% of r²SCAN's gap).", "lab_check": "Nothing that this method gives for defects in this film has been checked against measurements. Against six measured amorphous oxides with Sn or Mg, HSE06's gaps were on average 31% too narrow, and HISS's and DD-PBE0's 12 and 15% off (root mean squares). What follows is of the same method in oxides of In, Ga and Zn alone. We found no measured thermodynamic level or formation energy of this defect in an amorphous film, so those and their trends with composition are unchecked. In crystalline ZnO, r²SCAN makes H on an O site a shallow donor, as is observed. Five of hydrogen's harmonic wavenumbers in crystalline ZnO and In₂O₃ were 5.3% from measured ones in r²SCAN (root mean square, with the stretches' anharmonicity taken out), which just misses our bar of 5%. This defect's two were 8% low and 5% high. HSE06's gap of amorphous InGaZnO₄ is 21% under measured ones, and DD-PBE0's and HISS's are 8 to 9% over.", "cell": {"atoms": "In40 Ga10 Sn10 O95", "side_Å": 12.57, "film's_density_g/cm³": 6.61}, "site": "cell 6, site 76 (In2Sn), an O that was chosen at random, apart from its cell's others", "that_O_in_the_perfect_film": {"its_metals_(and_how_many_O_each_has)": "Sn at 2.02 Å (6 O), In at 2.06 Å (5 O), In at 2.16 Å (6 O)", "Bader_charge_e": -1.28, "electron's_potential_energy_over_the_mean_at_O_eV": 0.05, "atoms_within_3.5_Å_xyz": "O 0.00 0.00 0.00; Sn 0.61 -1.40 -1.33; In -0.35 1.68 -1.14; In -0.62 0.24 2.05; O 0.67 0.18 -2.67; O 0.34 2.11 1.83; O -1.28 -1.63 -2.14; O 2.58 -0.89 -1.20; O -0.97 -1.69 2.44; O -2.28 1.47 1.63; O -2.78 -1.53 0.38; O 2.23 -1.80 1.43; O 1.69 2.48 -1.21; O 0.58 -3.26 -0.55; In 3.19 1.07 -0.51"}, "cell's_gap_eV": {"r²SCAN": 1.16, "HSE06": 2.16, "DD-PBE0": 2.89, "HISS": 3.15, "HSE06, relaxed": 2.25}, "calculated_static_permittivity_in_the_correction": 15.8, "charges": [{"charge": "+1", "starting_structures": "25", "hydrogen_is": "H on metal", "hydrogen": [{"nearest_O_Å": 2.595, "its_metals": "Sn at 1.73 Å (4 O)", "Bader_charge_e": -0.37}], "from_the_chosen_site_Å": 0.26, "film's_change": {"furthest_move": "In by 3.08 Å", "move_over_0.5_Å": "2 In, 4 O and 1 Ga", "bonds_broken": "8 In–O, 1 Ga–O and 1 Sn–O", "bonds_made": "6 In–O, 2 Ga–O and 1 Sn–O"}, "atoms_within_3.5_Å_xyz": "H 0.00 0.00 0.00; Sn 0.45 -1.23 -1.12; In -0.96 0.16 2.30; O -1.15 -1.67 1.62; O 0.49 0.11 -2.81; O 2.46 -0.98 -1.37; O -1.35 -1.66 -2.08; O 2.01 -1.84 1.29; O 1.73 2.21 -1.24; O -2.66 1.21 1.19; O -0.37 2.10 2.48; O 0.48 -3.20 -0.65", "H's_wavenumbers_cm⁻¹": [1797, 694, 584], "formation_energy_eV": {"r²SCAN": 2.24, "HSE06": 2.17, "DD-PBE0": 2.51, "HISS": 2.83, "HSE06, relaxed": 2.19}, "of_which_the_images'_correction_in_r²SCAN_eV": 0.13, "a_lower_form_one_hop_away": {"hop": "from H on metal to a hydroxyl", "barrier_in_r²SCAN_eV": 1.17, "formation_energy_eV": {"r²SCAN": 2.11, "HSE06": 1.96, "DD-PBE0": 2.3, "HISS": 2.76, "HSE06, relaxed": 1.98}}, "to_add_for_a_free_energy_eV": {"note": "Those two gases can't be in equilibrium together. In H₂, water sets a far lower potential for O, which wasn't calculated."}}, {"charge": "0", "starting_structures": "11, of which 5 gave electrons to the conduction band", "hydrogen_is": "H on metal", "hydrogen": [{"nearest_O_Å": 2.745, "its_metals": "Sn at 1.82 Å (5 O), In at 1.95 Å (4 O)", "Bader_charge_e": -0.47}], "trapped_electrons": {"of_the_highest_filled_level": "In with 4 O has 29% (and gains 0.44 e)"}, "from_the_chosen_site_Å": 0.68, "film's_change": {"furthest_move": "In by 0.74 Å", "move_over_0.5_Å": "1 In", "bonds_broken": "1 In–O", "bonds_made": "1 In–O"}, "trapped_electrons'_Kohn–Sham_level_eV": {"r²SCAN": 0.25, "HSE06": -0.14, "DD-PBE0": -0.81, "HISS": -0.67, "HSE06, relaxed": -0.35}, "formation_energy_eV": {"r²SCAN": 4.37, "HSE06": 4.23, "DD-PBE0": 4.25, "HISS": 4.6, "HSE06, relaxed": 4.22}}, {"charge": "−1", "starting_structures": "111, of which 61 gave electrons to the conduction band, 2 trapped their charge elsewhere in the film and 4 went to another place or bonding", "hydrogen_is": "H on metal", "hydrogen": [{"nearest_O_Å": 2.483, "its_metals": "Sn at 1.73 Å (5 O)", "Bader_charge_e": -0.41}], "trapped_electrons": {"of_the_highest_filled_level": "Sn with 3 O has 25% (and gains 0.90 e), Sn with 6 O has 6% (and gains 0.24 e)", "closest_of_those_metals": "Sn–Sn at 2.93 Å, against 3.44 in the perfect film"}, "from_the_chosen_site_Å": 0.73, "film's_change": {"furthest_move": "O by 2.36 Å", "move_over_0.5_Å": "4 O, 2 Sn and 1 In", "bonds_broken": "1 In–O and 4 Sn–O", "bonds_made": "5 In–O and 1 Sn–O"}, "atoms_within_3.5_Å_xyz": "H 0.00 0.00 0.00; Sn 0.15 -1.01 -1.40; In -1.41 0.53 1.94; O -2.30 0.91 -0.20; O -1.59 -1.44 1.47; O 2.15 -0.52 -1.44; O 1.81 -1.50 1.26; O -0.28 2.28 1.48; In -1.13 2.11 -1.38; O 0.06 0.52 -2.77; O 0.05 -2.93 -0.79; O -1.86 -1.30 -2.02; In 2.63 1.46 -0.75; In 0.10 -2.69 1.68; O 0.52 0.18 3.17; O 0.98 2.78 -1.41; O 2.49 1.46 1.60; Ga 2.22 -0.24 2.48", "H's_wavenumbers_cm⁻¹": [1837, 782, 646], "trapped_electrons'_Kohn–Sham_level_eV": {"r²SCAN": -0.44, "HSE06": -1.03, "DD-PBE0": -1.72, "HISS": -1.63, "HSE06, relaxed": -1.19}, "formation_energy_eV": {"r²SCAN": 4.62, "HSE06": 4.31, "DD-PBE0": 4.0, "HISS": 4.36, "HSE06, relaxed": 4.26}, "of_which_the_images'_correction_in_r²SCAN_eV": 0.08, "to_add_for_a_free_energy_eV": {"note": "Those two gases can't be in equilibrium together. In H₂, water sets a far lower potential for O, which wasn't calculated."}}], "level_(+1/−1)_from_the_conduction_edge_eV": {"r²SCAN": 1.19, "HSE06": 1.07, "DD-PBE0": 0.75, "HISS": 0.77, "HSE06, relaxed": 1.03}, "that_level_with_the_lower_forms_one_hop_away_eV": {"r²SCAN": 1.25, "HSE06": 1.18, "DD-PBE0": 0.85, "HISS": 0.8, "HSE06, relaxed": 1.14}, "stable_charge_at_the_conduction_edge,_before_any_hop": {"r²SCAN": "+1", "HSE06": "+1", "DD-PBE0": "+1", "HISS": "+1", "HSE06, relaxed": "+1"}, "those_methods_agree_on_it": true, "notes": ["At charge +1, the film doesn't go back once the defect is undone, but in r²SCAN stays 0.24 eV over where it began.", "At charge 0, in r²SCAN, HSE06 and relaxed HSE06, the highest filled level lies over the conduction edge or within 0.6 eV of it, so in a larger cell the band may take its electrons.", "At charge −1, a start whose charge was trapped further off, and so doesn't count as this defect's, lay 0.7 eV lower in the search.", "At charge −1, a start in which the vacancy or its H went to another place or bonding lay 0.2 eV lower in the search.", "At charge −1, the film doesn't go back once the defect is undone, but in r²SCAN stays 0.49 eV over where it began."], "note_on_the_runs": "A run of rough relaxations has up to four, with the time of all and the steps of the longest.", "run_times": ["rough r²SCAN relaxations of a search, in our DFT code, 74 runs (155 atoms): 59 to 2,328 s each on 4 vCPUs (AMD EPYC, AMD EPYC 9755, Intel Xeon).", "relaxations with a learned potential, and not DFT, 2 runs (155 atoms): 6 to 8 s each on one shared H100.", "r²SCAN relaxation and single point, in our DFT code, 7 runs (155 atoms): 197 to 406 s each on 8 vCPUs (AMD EPYC, AMD EPYC 9755, Intel Xeon).", "single points in HSE06, DD-PBE0, HISS, with the search for lower states, in our DFT code, 5 runs (155 atoms): 37 to 72 s each on one H100.", "HSE06 relaxation and single point, in our DFT code, 5 runs (155 atoms): 20 to 50 s each on one H100.", "r²SCAN force constants by finite differences, in our DFT code, 3 runs (155 atoms): 213 to 293 s each on 8 vCPUs (AMD EPYC, AMD EPYC 9755).", "the molecule O₂ in each method, in our DFT code (2 atoms): 59 s on one H200.", "the molecule H₂ in each method, in our DFT code (2 atoms): 42 s on one H200.", "single points in r²SCAN, HSE06, DD-PBE0, HISS, with the search for lower states, in our DFT code (155 atoms): 126 s on one H100.", "single points in HSE06, with the search for lower states, in our DFT code (155 atoms): 38 s on one H100."]}